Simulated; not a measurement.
{"series": "Wet etching by H₂SO₅, as an oxidant, with 3 further water molecules: Si–H, with H or OH on the centre", "what_changes": "the number of OH groups on the centre", "about": "These values are gathered from the members' own records, and the series may have further members that aren't given here. A pair of members is compared in the methods that have both. The methods disagree on it if two put it in opposite orders, each by more than any stated margin, and it's otherwise too close to tell if one is within that margin. Signs are counted likewise. A percentage is null where the mean size is within the margin. Agreement between methods doesn't show that they're right.", "quantities": [{"quantity": "the free-energy barrier at 25 °C, in kJ/mol, as the largest rise from the separate reactants, their complex or an intermediate", "methods_and_checks": ["Each cluster is a free molecule, whose name gives the bond that breaks after a dash, or as atoms 1 and 2 of its SMILES, and one step's rate isn't a film's etch rate. The functionals' values are def2-TZVPD single points by PySCF 2.15.1, in SMD water unless another continuum is named, on B3LYP-D4's structures, which a learned potential proposed, and with B3LYP-D4's vibrations. Any CCSD(T) is Psi4 1.11's DLPNO, with MP2's correction to the basis limit and ωB97M-V's solvation. The separate reactants are the cluster alone, and the etchant with its waters, each at 1 mol/L but for water, which is pure. Every method's barrier is along the path whose top is the lowest found by ωB97M-V, though it may start from a minimum beside that path, and every method's highest free energy is on that same path, which needn't be the lowest by the other methods. These calculations missed their check against measurements. ωB97M-V's barriers are 13 kJ/mol (17%) off on average for molecules in water, and order 49 of 53 clearly different pairs rightly, but its differences are about as far off as the measured ones are large. Against films' etch rates it's 27 kJ/mol (30%) off for Si, Ge and their compounds, and 44 (54%) too low for metals' oxides. It orders only 24 of 35 clear pairs of films rightly, and wrongly makes nitride faster than silica in dilute HF, and Ge slower than Si in H₂O₂.", "In our oxidations by peroxides, ωB97M-V is on average 14 kJ/mol (about 12% of the barrier) above CCSD(T) at 100 highest saddles whose O–O is over 1.7 Å, by up to 49, but on average level with it at 292 shorter ones. So a barrier with a long O–O is probably too high, and its choice between two mechanisms with unlike O–O lengths is unreliable.", "The products' complex is the lowest oxidised form that was found, which may lie further steps beyond the last saddle.", "The etchant's parts start together, and the cost of bringing them together from a dilute bath is left out."], "members": [{"member": "SiH₃–H", "note": "Oxidation in one step. Its zero leaves out the coming together of HSO₅⁻ and H₃O⁺ from a dilute bath, whose free energy is +20 kJ/mol by ωB97M-V at 1 mol/L, from three waters round each. Its record lists a doubt.", "ωB97M-V": 154.0, "PBE0-D3(BJ)": 122.3, "r²SCAN-D4": 88.0, "LC-ωPBE-D3(BJ)": 174.5, "CCSD(T)": 126.2, "ωB97M-V in C-PCM": 160.2}, {"member": "Si(OH)₃–H", "note": "Oxidation in several steps. Its zero leaves out the coming together of HSO₅⁻ and H₃O⁺ from a dilute bath, whose free energy is +20 kJ/mol by ωB97M-V at 1 mol/L, from three waters round each.", "ωB97M-V": 100.1, "PBE0-D3(BJ)": 77.4, "r²SCAN-D4": 47.7, "LC-ωPBE-D3(BJ)": 111.7, "ωB97M-V in C-PCM": 100.6}], "agreement": {"margin": 4.0, "all methods": {"on_each_member's_sign": {"agree": 2, "disagree": 0}, "on_each_pair's_order": {"agree": 1, "disagree": 0}}, "PBE0-D3(BJ) against ωB97M-V": {"on_each_member's_sign": {"agree": 2, "disagree": 0}, "on_each_pair's_order": {"agree": 1, "disagree": 0}, "mean_difference": -27.2, "mean_absolute_difference_as_percent_of_the_mean_size": 21.4, "mean_absolute_difference_in_changes_between_members_as_percent_of_their_mean_size": 16.7}, "r²SCAN-D4 against ωB97M-V": {"on_each_member's_sign": {"agree": 2, "disagree": 0}, "on_each_pair's_order": {"agree": 1, "disagree": 0}, "mean_difference": -59.2, "mean_absolute_difference_as_percent_of_the_mean_size": 46.6, "mean_absolute_difference_in_changes_between_members_as_percent_of_their_mean_size": 25.2}, "LC-ωPBE-D3(BJ) against ωB97M-V": {"on_each_member's_sign": {"agree": 2, "disagree": 0}, "on_each_pair's_order": {"agree": 1, "disagree": 0}, "mean_difference": 16.1, "mean_absolute_difference_as_percent_of_the_mean_size": 12.6, "mean_absolute_difference_in_changes_between_members_as_percent_of_their_mean_size": 16.5}, "ωB97M-V in C-PCM against ωB97M-V": {"on_each_member's_sign": {"agree": 2, "disagree": 0}, "on_each_pair's_order": {"agree": 1, "disagree": 0}, "mean_difference": 3.35, "mean_absolute_difference_as_percent_of_the_mean_size": 2.6, "mean_absolute_difference_in_changes_between_members_as_percent_of_their_mean_size": 10.6}}}, {"quantity": "the path's highest free energy above the separate reactants at 25 °C, in kJ/mol", "methods_and_checks": ["Each cluster is a free molecule, whose name gives the bond that breaks after a dash, or as atoms 1 and 2 of its SMILES, and one step's rate isn't a film's etch rate. The functionals' values are def2-TZVPD single points by PySCF 2.15.1, in SMD water unless another continuum is named, on B3LYP-D4's structures, which a learned potential proposed, and with B3LYP-D4's vibrations. Any CCSD(T) is Psi4 1.11's DLPNO, with MP2's correction to the basis limit and ωB97M-V's solvation. The separate reactants are the cluster alone, and the etchant with its waters, each at 1 mol/L but for water, which is pure. Every method's barrier is along the path whose top is the lowest found by ωB97M-V, though it may start from a minimum beside that path, and every method's highest free energy is on that same path, which needn't be the lowest by the other methods. These calculations missed their check against measurements. ωB97M-V's barriers are 13 kJ/mol (17%) off on average for molecules in water, and order 49 of 53 clearly different pairs rightly, but its differences are about as far off as the measured ones are large. Against films' etch rates it's 27 kJ/mol (30%) off for Si, Ge and their compounds, and 44 (54%) too low for metals' oxides. It orders only 24 of 35 clear pairs of films rightly, and wrongly makes nitride faster than silica in dilute HF, and Ge slower than Si in H₂O₂.", "In our oxidations by peroxides, ωB97M-V is on average 14 kJ/mol (about 12% of the barrier) above CCSD(T) at 100 highest saddles whose O–O is over 1.7 Å, by up to 49, but on average level with it at 292 shorter ones. So a barrier with a long O–O is probably too high, and its choice between two mechanisms with unlike O–O lengths is unreliable.", "The products' complex is the lowest oxidised form that was found, which may lie further steps beyond the last saddle.", "The etchant's parts start together, and the cost of bringing them together from a dilute bath is left out."], "members": [{"member": "SiH₃–H", "ωB97M-V": 154.0, "PBE0-D3(BJ)": 122.3, "r²SCAN-D4": 88.0, "LC-ωPBE-D3(BJ)": 174.5, "CCSD(T)": 126.2, "ωB97M-V in C-PCM": 160.2}, {"member": "Si(OH)₃–H", "ωB97M-V": 100.1, "PBE0-D3(BJ)": 77.4, "r²SCAN-D4": 47.7, "LC-ωPBE-D3(BJ)": 111.7, "ωB97M-V in C-PCM": 100.6}], "agreement": {"margin": 4.0, "all methods": {"on_each_member's_sign": {"agree": 2, "disagree": 0}, "on_each_pair's_order": {"agree": 1, "disagree": 0}}, "PBE0-D3(BJ) against ωB97M-V": {"on_each_member's_sign": {"agree": 2, "disagree": 0}, "on_each_pair's_order": {"agree": 1, "disagree": 0}, "mean_difference": -27.2, "mean_absolute_difference_as_percent_of_the_mean_size": 21.4, "mean_absolute_difference_in_changes_between_members_as_percent_of_their_mean_size": 16.7}, "r²SCAN-D4 against ωB97M-V": {"on_each_member's_sign": {"agree": 2, "disagree": 0}, "on_each_pair's_order": {"agree": 1, "disagree": 0}, "mean_difference": -59.2, "mean_absolute_difference_as_percent_of_the_mean_size": 46.6, "mean_absolute_difference_in_changes_between_members_as_percent_of_their_mean_size": 25.2}, "LC-ωPBE-D3(BJ) against ωB97M-V": {"on_each_member's_sign": {"agree": 2, "disagree": 0}, "on_each_pair's_order": {"agree": 1, "disagree": 0}, "mean_difference": 16.1, "mean_absolute_difference_as_percent_of_the_mean_size": 12.6, "mean_absolute_difference_in_changes_between_members_as_percent_of_their_mean_size": 16.5}, "ωB97M-V in C-PCM against ωB97M-V": {"on_each_member's_sign": {"agree": 2, "disagree": 0}, "on_each_pair's_order": {"agree": 1, "disagree": 0}, "mean_difference": 3.35, "mean_absolute_difference_as_percent_of_the_mean_size": 2.6, "mean_absolute_difference_in_changes_between_members_as_percent_of_their_mean_size": 10.6}}}, {"quantity": "the free energy of the whole reaction with the neutral reagent, between separate molecules with no explicit water at 25 °C, in kJ/mol", "methods_and_checks": ["Each cluster is a free molecule, whose name gives the bond that breaks after a dash, or as atoms 1 and 2 of its SMILES, and one step's rate isn't a film's etch rate. The functionals' values are def2-TZVPD single points by PySCF 2.15.1, in SMD water unless another continuum is named, on B3LYP-D4's structures, which a learned potential proposed, and with B3LYP-D4's vibrations. Any CCSD(T) is Psi4 1.11's DLPNO, with MP2's correction to the basis limit and ωB97M-V's solvation. The separate reactants are the cluster alone, and the etchant with its waters, each at 1 mol/L but for water, which is pure.", "Against eight measured equilibria, ωB97M-V's net reactions are 28 kJ/mol (109%) too favourable for the four in which HF replaces a borate's OH, and 6 (47%) off on average for the rest."], "members": [{"member": "SiH₃–H", "ωB97M-V": -434.8, "PBE0-D3(BJ)": -428.2, "r²SCAN-D4": -422.7, "LC-ωPBE-D3(BJ)": -438.7, "CCSD(T)": -444.8, "ωB97M-V in C-PCM": -431.3}, {"member": "Si(OH)₃–H", "ωB97M-V": -468.1, "PBE0-D3(BJ)": -462.2, "r²SCAN-D4": -459.3, "LC-ωPBE-D3(BJ)": -472.4, "CCSD(T)": -477.8, "ωB97M-V in C-PCM": -464.5}], "agreement": {"margin": 4.0, "all methods": {"on_each_member's_sign": {"agree": 2, "disagree": 0}, "on_each_pair's_order": {"agree": 1, "disagree": 0}}, "PBE0-D3(BJ) against ωB97M-V": {"on_each_member's_sign": {"agree": 2, "disagree": 0}, "on_each_pair's_order": {"agree": 1, "disagree": 0}, "mean_difference": 6.25, "mean_absolute_difference_as_percent_of_the_mean_size": 1.4, "mean_absolute_difference_in_changes_between_members_as_percent_of_their_mean_size": 2.1}, "r²SCAN-D4 against ωB97M-V": {"on_each_member's_sign": {"agree": 2, "disagree": 0}, "on_each_pair's_order": {"agree": 1, "disagree": 0}, "mean_difference": 10.5, "mean_absolute_difference_as_percent_of_the_mean_size": 2.3, "mean_absolute_difference_in_changes_between_members_as_percent_of_their_mean_size": 9.9}, "LC-ωPBE-D3(BJ) against ωB97M-V": {"on_each_member's_sign": {"agree": 2, "disagree": 0}, "on_each_pair's_order": {"agree": 1, "disagree": 0}, "mean_difference": -4.1, "mean_absolute_difference_as_percent_of_the_mean_size": 0.9, "mean_absolute_difference_in_changes_between_members_as_percent_of_their_mean_size": 1.2}, "CCSD(T) against ωB97M-V": {"on_each_member's_sign": {"agree": 2, "disagree": 0}, "on_each_pair's_order": {"agree": 1, "disagree": 0}, "mean_difference": -9.85, "mean_absolute_difference_as_percent_of_the_mean_size": 2.2, "mean_absolute_difference_in_changes_between_members_as_percent_of_their_mean_size": 0.9}, "ωB97M-V in C-PCM against ωB97M-V": {"on_each_member's_sign": {"agree": 2, "disagree": 0}, "on_each_pair's_order": {"agree": 1, "disagree": 0}, "mean_difference": 3.55, "mean_absolute_difference_as_percent_of_the_mean_size": 0.8, "mean_absolute_difference_in_changes_between_members_as_percent_of_their_mean_size": 0.3}}}]}